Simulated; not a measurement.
{"material": "amorphous SiO₂/largely crystalline HfO₂ with an oxide layer of 75% Sr and 25% Y", "family": "dipole layers between amorphous silica and largely crystalline hafnia", "design": {"dopant": "Y", "codopant": "Sr", "share": 75}, "added_cations_1e14_per_cm2": {"Sr": 5.44, "Y": 1.81}, "method": "Learned potentials made this structure. NEP89 quenched the two films, and PET-MAD relaxed them, and then, with every mass set to 25 u, melted the middle of the stack at 5000 K, held it at 3200 K for 4.5 ps, cooled it to 1400 K in 9 ps and then to 100 K, and relaxed it. r²SCAN at 500 eV (PAW, Γ point, dipole correction) then relaxed it for up to 12 steps, towards 0.12 eV/Å. Atoms tagged 0 stayed where the potentials put them, and those tagged 2 moved as one body. The undoped stacks' and crystalline oxides' values were calculated beforehand in the DFT code, with the same PAW files. A threshold shift is the vacuum step of a blank, which is the same stack with a layer of HfO₂, less this stack's.", "check_against_measurements": "This method missed its check: for six elements, differences between mean shifts were 0.32 V off, where 0.25 was allowed and predicting no change gives 0.44. That supports a large change's direction, and not its size. The other quantities are unchecked. Measured with Sr alone, in other stacks: the most negative of five caps of unknown dose (Kirsch et al., Applied Physics Letters, 2008), whose shifts were 0.25 to 0.6 V in size (Sivasubramani et al., VLSI Symposium 2007). Measured with Y alone, in other stacks: −0.14 V for 0.1 nm of its oxide, and −0.22 V for 0.7 nm (Zheng et al., IEEE Transactions on Electron Devices, 2022).", "limits": "There is no silicon channel, gate metal or fixed charge, and the layer was put at the interface by hand. The potentials have no explicit long-range electrostatics. PET-MAD's energies favour large dipoles more than r²SCAN's do, so it probably exaggerates differences between layers. The slab's free faces can set its gap. The melt's height is fixed by an assumed volume for each oxide, which the added thickness mostly repeats.", "note": "This is one small glass. Its step scatters from glass to glass by 0.6 to 1.2 V, depending on the layer, so only the mean of many is a prediction. A state's shares are as the DFT code divides it among the atoms, and another division would give other shares.", "zero_of_the_shifts": "The blank only adds HfO₂ to HfO₂, which should shift nothing, yet its vacuum step lies 0.26 ± 0.05 V from that of the stack with no layer, for an unknown cause. So the zero of these shifts is unsure by about that much, and those from the blank were mostly more negative than the measured ones.", "threshold_shift_of_all_cells_V": {"mean": -1.021, "standard_error": 0.069, "cells": 126, "mean_from_the_stack_with_no_layer": -0.76}, "r2SCAN": {"vacuum_step_hafnia_less_silica_eV": -0.963, "slab_gap_eV": 4.234, "highest_filled_state_shares": {"O": 0.95, "Si": 0.0, "Hf": 0.03, "Y": 0.0, "Sr": 0.01}, "lowest_empty_state_shares": {"O": 0.54, "Si": 0.02, "Hf": 0.34, "Y": 0.03, "Sr": 0.06}, "threshold_shift_V": -0.127, "largest_force_left_eV_per_angstrom": 0.093, "dopants": {"Sr": {"effective_coordination_number": 5.35, "oxygen_bond_angstrom": 2.538, "share_of_its_oxygens_on_Si": 0.46, "share_of_its_oxygens_on_Hf": 0.54}, "Y": {"effective_coordination_number": 4.9, "oxygen_bond_angstrom": 2.28, "share_of_its_oxygens_on_Si": 0.2, "share_of_its_oxygens_on_Hf": 0.8}}, "Si_O_Si_bridges": 44, "oxygens_on_one_Si": 8, "O_O_bonds": 0}, "structure_from_the_learned_potentials": {"cell_angstrom": [10.5, 10.5, 29.0], "elements": "O O O Si O O Si Si O O O O O O Si O O Si Si O O O Si O O Si Si Si Si O O O Si Si O O O O O O O O O Si O Si O O O O O O Si Si Si O Si O Si O Si O O Si O Si Si O O O O O O O Hf Hf O O O Hf O O O Hf O Hf Hf O O O O Hf O Hf O O Hf O Hf O Hf O O Hf O Hf O O O O O O Hf O O O O Hf Hf Hf O O O O O Hf O Hf O O O Hf Hf Hf O O Hf O Hf O O O O O O O Y Sr O O Sr Y Sr O O O Sr O Sr O Sr", "tags": "01010100010011000111100111110000001010000111001100110011100000001111001121211112211112222111111121111222212212222111221122211112121121122122112111111111111111111", "positions_angstrom": [[1.491, 1.993, 8.739], [1.853, 4.414, 9.861], [9.067, 2.102, 5.233], [4.485, 9.284, 11.918], [9.126, 8.83, 7.391], [10.136, 8.275, 12.433], [10.117, 4.784, 8.115], [3.852, 3.66, 6.402], [1.049, 8.034, 7.457], [5.776, 10.305, 11.882], [8.272, 7.332, 5.39], [5.706, 0.946, 7.96], [7.414, 2.364, 9.399], [0.319, 10.129, 8.889], [5.2, 6.271, 7.016], [8.322, 10.027, 5.195], [3.523, 3.583, 7.962], [0.617, 1.011, 9.665], [10.056, 7.095, 11.308], [8.924, 6.021, 11.801], [7.281, 8.173, 11.54], [2.605, 4.09, 5.49], [10.39, 8.672, 8.393], [1.342, 0.631, 11.031], [9.086, 9.416, 14.717], [8.755, 3.009, 10.082], [7.266, 9.748, 11.377], [8.254, 4.703, 12.586], [1.323, 4.971, 5.864], [8.034, 4.657, 5.587], [4.728, 7.453, 6.011], [4.507, 6.543, 8.464], [7.152, 0.854, 8.711], [3.943, 8.838, 6.306], [2.344, 7.098, 9.656], [4.949, 4.838, 6.312], [9.544, 4.414, 9.598], [9.481, 3.463, 7.411], [6.614, 1.457, 5.514], [8.233, 0.871, 7.492], [0.058, 4.29, 5.125], [7.371, 10.208, 9.802], [0.961, 6.246, 11.586], [3.648, 7.843, 9.098], [1.112, 4.947, 7.492], [1.286, 8.006, 5.845], [8.343, 3.423, 11.586], [3.623, 2.582, 10.453], [4.82, 10.1, 5.88], [6.773, 6.34, 7.278], [6.701, 5.099, 12.791], [10.047, 7.724, 9.765], [9.26, 3.594, 5.793], [5.319, 1.043, 6.37], [2.69, 3.075, 9.285], [3.134, 10.078, 12.408], [2.24, 5.771, 10.641], [9.29, 6.03, 7.475], [9.034, 8.709, 5.766], [0.013, 8.662, 5.117], [8.076, 6.075, 6.394], [2.578, 8.879, 5.456], [1.52, 6.485, 5.367], [8.101, 0.973, 5.869], [8.506, 10.37, 12.286], [1.851, 0.643, 12.551], [9.656, 9.639, 13.23], [0.591, 10.455, 13.424], [3.565, 8.89, 7.885], [4.25, 2.17, 5.974], [3.544, 5.61, 11.543], [9.771, 1.773, 10.084], [6.928, 5.348, 23.177], [2.104, 3.983, 19.886], [4.216, 5.585, 23.277], [5.02, 9.491, 19.513], [2.415, 1.985, 17.776], [6.102, 5.606, 15.771], [8.382, 6.548, 15.866], [4.333, 1.682, 23.316], [8.24, 0.233, 23.319], [2.094, 2.062, 13.264], [9.902, 3.422, 19.027], [9.347, 9.201, 19.486], [6.39, 0.373, 19.838], [6.998, 7.275, 22.491], [1.434, 3.541, 21.708], [5.294, 7.298, 23.71], [0.014, 3.465, 23.296], [5.005, 6.003, 18.084], [0.851, 9.89, 19.82], [10.175, 7.032, 16.553], [9.13, 0.402, 18.426], [1.195, 3.65, 17.964], [8.411, 1.258, 20.988], [0.096, 5.594, 17.883], [9.59, 9.056, 23.112], [10.386, 7.377, 19.85], [3.845, 5.149, 19.44], [6.141, 8.531, 16.095], [8.322, 2.168, 19.111], [8.056, 8.033, 23.883], [8.343, 6.158, 21.346], [9.206, 5.085, 22.871], [5.723, 1.932, 21.883], [4.397, 2.161, 17.815], [2.747, 2.092, 22.235], [4.926, 5.372, 21.462], [2.558, 6.738, 20.233], [2.362, 4.998, 22.714], [3.011, 10.474, 23.476], [8.515, 8.989, 21.402], [6.418, 3.854, 21.729], [3.02, 4.76, 14.45], [3.463, 9.622, 21.037], [4.773, 3.356, 19.377], [10.289, 6.745, 23.357], [4.206, 8.912, 22.946], [4.162, 8.955, 16.429], [6.784, 6.985, 17.414], [4.663, 3.632, 23.791], [5.524, 10.493, 23.437], [8.051, 3.272, 22.775], [8.618, 8.193, 17.905], [3.47, 8.739, 18.329], [9.257, 5.409, 19.543], [2.803, 4.829, 17.613], [9.417, 1.777, 22.653], [0.442, 3.137, 16.156], [0.238, 0.327, 23.264], [3.65, 7.159, 15.802], [4.136, 5.2, 16.084], [6.86, 0.092, 21.811], [1.694, 8.248, 19.09], [4.795, 3.2, 16.251], [2.909, 7.325, 23.172], [1.72, 0.196, 21.743], [7.861, 5.408, 18.126], [1.326, 6.803, 21.965], [5.831, 8.746, 21.543], [0.467, 1.787, 21.219], [0.06, 5.088, 21.283], [0.868, 8.772, 22.079], [4.962, 0.198, 17.657], [2.975, 9.902, 15.31], [9.007, 4.302, 13.982], [0.887, 4.187, 14.377], [6.936, 7.422, 14.016], [0.836, 8.54, 17.316], [4.374, 8.585, 10.361], [4.133, 3.378, 12.597], [7.802, 4.308, 16.076], [1.095, 0.503, 16.092], [6.235, 8.137, 18.966], [4.726, 8.031, 12.88], [7.625, 3.842, 20.188], [5.829, 6.388, 10.93], [0.643, 6.285, 15.031], [2.452, 7.428, 13.746], [7.52, 2.416, 17.3], [7.608, 10.386, 16.59]]}, "structure_after_r2SCAN": {"cell_angstrom": [10.5, 10.5, 29.0], "elements": "O O O Si O O Si Si O O O O O O Si O O Si Si O O O Si O O Si Si Si Si O O O Si Si O O O O O O O O O Si O Si O O O O O O Si Si Si O Si O Si O Si O O Si O Si Si O O O O O O O Hf Hf O O O Hf O O O Hf O Hf Hf O O O O Hf O Hf O O Hf O Hf O Hf O O Hf O Hf O O O O O O Hf O O O O Hf Hf Hf O O O O O Hf O Hf O O O Hf Hf Hf O O Hf O Hf O O O O O O O Y Sr O O Sr Y Sr O O O Sr O Sr O Sr", "tags": "01010100010011000111100111110000001010000111001100110011100000001111001121211112211112222111111121111222212212222111221122211112121121122122112111111111111111111", "positions_angstrom": [[1.491, 1.993, 8.739], [1.884, 4.369, 9.841], [9.067, 2.102, 5.233], [4.586, 9.286, 11.865], [9.126, 8.83, 7.391], [10.274, 8.237, 12.327], [10.117, 4.784, 8.115], [3.852, 3.66, 6.402], [1.049, 8.034, 7.457], [5.91, 10.269, 11.851], [8.272, 7.332, 5.39], [5.706, 0.946, 7.96], [7.405, 2.368, 9.388], [0.339, 10.12, 8.856], [5.2, 6.271, 7.016], [8.322, 10.027, 5.195], [3.523, 3.583, 7.962], [0.63, 0.987, 9.639], [10.087, 7.031, 11.258], [8.964, 5.974, 11.827], [7.395, 8.129, 11.396], [2.605, 4.09, 5.49], [10.39, 8.672, 8.393], [1.346, 0.574, 10.989], [9.149, 9.285, 14.547], [8.78, 2.976, 10.042], [7.377, 9.708, 11.301], [8.282, 4.612, 12.545], [1.323, 4.971, 5.864], [8.034, 4.657, 5.587], [4.728, 7.453, 6.011], [4.507, 6.543, 8.464], [7.152, 0.854, 8.711], [3.943, 8.838, 6.306], [2.362, 7.105, 9.642], [4.949, 4.838, 6.312], [9.558, 4.4, 9.594], [9.481, 3.463, 7.411], [6.614, 1.457, 5.514], [8.233, 0.871, 7.492], [0.058, 4.29, 5.125], [7.421, 10.179, 9.738], [0.976, 6.155, 11.5], [3.669, 7.849, 9.094], [1.112, 4.947, 7.492], [1.286, 8.006, 5.845], [8.421, 3.336, 11.559], [3.661, 2.502, 10.401], [4.82, 10.1, 5.88], [6.773, 6.34, 7.278], [6.717, 4.987, 12.666], [10.053, 7.675, 9.721], [9.26, 3.594, 5.793], [5.319, 1.043, 6.37], [2.709, 3.032, 9.271], [3.252, 10.124, 12.274], [2.277, 5.741, 10.578], [9.29, 6.03, 7.475], [9.034, 8.709, 5.766], [0.013, 8.662, 5.117], [8.076, 6.075, 6.394], [2.578, 8.879, 5.456], [1.52, 6.485, 5.367], [8.101, 0.973, 5.869], [8.649, 10.328, 12.148], [1.935, 0.618, 12.481], [9.778, 9.593, 13.114], [0.697, 10.411, 13.366], [3.565, 8.89, 7.885], [4.25, 2.17, 5.974], [3.593, 5.606, 11.464], [9.768, 1.729, 10.014], [7.139, 5.204, 22.836], [2.356, 3.833, 19.568], [4.427, 5.441, 22.936], [5.18, 9.448, 19.164], [2.881, 2.013, 17.437], [6.155, 5.718, 15.466], [8.473, 6.428, 15.609], [4.543, 1.538, 22.975], [8.451, 0.089, 22.978], [2.133, 2.082, 13.108], [10.101, 3.235, 18.656], [9.58, 9.062, 19.167], [6.637, 0.277, 19.476], [7.208, 7.131, 22.149], [1.645, 3.397, 21.366], [5.505, 7.154, 23.369], [0.225, 3.321, 22.955], [5.167, 5.915, 17.796], [1.108, 9.734, 19.441], [10.278, 6.847, 16.247], [9.419, 0.29, 18.06], [1.46, 3.523, 17.674], [8.654, 1.076, 20.648], [0.259, 5.434, 17.58], [9.801, 8.911, 22.771], [10.585, 7.258, 19.518], [4.052, 5.038, 19.157], [6.289, 8.464, 15.803], [8.524, 1.967, 18.822], [8.267, 7.889, 23.542], [8.554, 6.014, 21.005], [9.417, 4.94, 22.529], [5.934, 1.787, 21.542], [4.899, 2.135, 17.444], [2.957, 1.947, 21.894], [5.137, 5.228, 21.121], [2.774, 6.622, 19.903], [2.573, 4.853, 22.373], [3.222, 10.33, 23.135], [8.726, 8.844, 21.06], [6.629, 3.709, 21.387], [3.1, 4.673, 14.242], [3.7, 9.538, 20.715], [5.067, 3.282, 19.059], [10.5, 6.6, 23.015], [4.416, 8.767, 22.605], [4.323, 8.95, 16.088], [6.933, 6.917, 17.124], [4.874, 3.488, 23.45], [5.735, 10.348, 23.095], [8.262, 3.128, 22.434], [8.757, 8.086, 17.635], [3.608, 8.756, 17.981], [9.406, 5.195, 19.2], [2.934, 4.854, 17.342], [9.628, 1.632, 22.312], [0.711, 2.896, 15.916], [0.449, 0.183, 22.923], [3.696, 7.146, 15.553], [4.228, 5.234, 15.823], [7.071, -0.052, 21.47], [1.88, 8.061, 18.692], [5.226, 3.298, 15.883], [3.12, 7.181, 22.831], [1.93, 0.051, 21.402], [7.96, 5.268, 17.824], [1.537, 6.658, 21.624], [6.042, 8.602, 21.202], [0.678, 1.643, 20.867], [0.261, 4.931, 20.923], [1.079, 8.627, 21.738], [5.204, 0.113, 17.297], [3.155, 9.978, 15.036], [8.984, 4.139, 13.933], [0.982, 3.971, 14.14], [7.137, 7.384, 13.82], [0.967, 8.367, 16.957], [4.448, 8.586, 10.315], [4.27, 3.329, 12.52], [7.576, 4.14, 15.838], [1.276, 0.382, 16.088], [6.344, 8.063, 18.651], [4.819, 8.019, 12.801], [7.881, 3.676, 19.875], [5.872, 6.372, 10.856], [0.709, 6.1, 14.719], [2.51, 7.266, 13.509], [7.389, 2.213, 17.169], [7.747, 10.255, 16.368]]}, "run_times": ["melt and quench of 2 cells with the learned potential PET-MAD, 64 runs (161 atoms): 2,506 to 7,075 s each on 4 vCPUs (AMD EPYC, Intel Xeon).", "r²SCAN relaxation, 128 runs (161 atoms): 135 to 1,122 s each on 16 vCPUs (AMD EPYC, Intel Xeon).", "HSE06 single point, 4 runs (161 atoms): 545 to 1,214 s each on 16 vCPUs (AMD EPYC, Intel Xeon)."]}